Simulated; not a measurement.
{"formula": "Na3Ho2ErS6", "space_group": "C2/m", "property": "effective masses", "method": {"name": "r²SCAN without spin–orbit coupling or phonons, as the bare bands' conductivity masses, averaged over each edge's carriers at 300 K", "program": "Our DFT code and BoltzTraP2 26.3.1", "known_error": "We have no test with 4f electrons in the core, and in our tests against HSE06 with spin–orbit coupling, r²SCAN's mean masses were 8% off for the electrons of 12 semiconductors and 13% off for the holes of nine, which were mostly too light."}, "notes": ["A carrier's mass is the harmonic mean over directions.", "The distance to the next band is the least at one k-point, among the states within 0.1 eV of the edge.", "Real 4f levels, which are left out, can lie within the gap, and then take the place of a band edge.", "Coordinates of k are in the reciprocal axes of the conventional cell.", "The remaining notes are on the crystal's structure and ground state.", "Ho and Er are calculated as trivalent, with their 4f electrons held in the core, so those moments and levels are left out. Their PAW files are pslibrary's, regenerated with an added f projector that was set by agreement with VASP.", "The gap in r²SCAN is usually too narrow, but the 4f levels that are left out, above all Pr's and Tb's, can really lie inside a wide gap, and make the real one narrower still."], "structure": {"cell": {"a": 6.829, "b": 11.83, "c": 6.993, "beta": 109}, "sites": [["Na", "2a", 0, 0, 0], ["Na", "4g", 0, 0.3333, 0], ["Ho", "4h", 0, 0.1666, 0.5], ["Er", "2d", 0, 0.5, 0.5], ["S", "4i", 0.2434, 0, 0.7269], ["S", "8j", 0.2418, 0.3339, 0.7269]], "relaxed_in": "r²SCAN", "starting_structure": "a calculated one from the Alexandria database"}, "values": {"electron_mass_mₑ": 0.54, "electron_masses_by_direction_mₑ": {"along a": 0.48, "along b": 0.48, "normal to the ab plane": 0.72}, "electron_density_of_states_mass_mₑ": 1.4, "effective_density_of_conduction_states_at_300_K_per_cm3": 4.1e+19, "conduction_bottom_at": "zone-boundary point k = (0.5, 0.5, −0.5)", "distance_to_the_next_conduction_band_eV": 0.44, "hole_mass_mₑ": 0.97, "hole_masses_by_direction_mₑ": {"along a": 0.72, "along b": 0.72, "normal to the ab plane": 3.2}, "hole_density_of_states_mass_mₑ": 1.9, "effective_density_of_valence_states_at_300_K_per_cm3": 6.6e+19, "valence_top_at": "Γ", "distance_to_the_next_valence_band_eV": 0.0}, "ground_state": {"method": "r²SCAN", "program": "our DFT code", "energy_above_hull_meV_per_atom": 0, "magnetic_order_without_4f_moments": "none"}, "notes_on_the_results": {"notes": ["Two bands meet at the valence top, to within 5 meV."]}, "run_times": {"this_property": ["Our DFT code, r²SCAN single point with band energies, 6 runs (12 atoms, 36 k-points): from 8 s (bands at 73 k-points) to 20 s (bands at 320 k-points) on 16 vCPUs (Intel Xeon), summing to 77 s.", "BoltzTraP2, band interpolation and Boltzmann transport (12 atoms, 6 bands, 646 irreducible k-points): 26 s on 4 vCPUs (Intel Xeon).", "Together these used 22 vCPU-minutes."]}}